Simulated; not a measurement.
{"material": "amorphous GeO₂", "defect": "electrons trapped by the film itself, singly and as a closed-shell pair", "method": "These results are calculated by density functional theory, in the hybrid HSE06 unless a key names another functional. The film is modelled by 6 periodic cells, with no surface, which were chosen from 11 for a low energy and a wide gap. First the learned potential PET-MAD-S 1.6 quenched them from the melt at about 60 K/ps, with springs to keep hot anions from pairing. r²SCAN then aged each by keeping whichever of over 100 local disturbances lowered it, and r²SCAN+rVV10 relaxed it to zero stress. Plain r²SCAN then relaxed its atoms once more. Each site is one cell, with the deepest trap that was found in it at each charge. A pair can lie elsewhere than a single carrier, or switch several bonds, so U needn't be one trap's. Our plane-wave PAW DFT code relaxed each charge at fixed volume and spin, first in r²SCAN (500 eV) from distorted starts and from the neighbouring charges' structures, and then in HSE06 (450 eV) from the best of those, at the k-point (¼, ¼, ¼), with Γ too for the band edges. Spin–orbit coupling and zero-point motion are left out. Charged cells have Kumagai and Oba's correction, and vertical levels that of Gake et al., both in our own code, with the film's dielectric constants from perturbation theory in r²SCAN, at Γ in one to three of its cells.", "known_error": "In our tests, mostly on vacancies, H and main-group guests in oxides and nitrides, a site's thermodynamic level in HSE06 moved by 0.05 eV in VASP at the same structures (root mean square), by 0.2 in a cell four times as large, and by 0.2 with 60% more starts, which moved a mean of six sites by 0.1. Most hardly moved, and a few by 1 eV or more. Those starts moved HSE06's vertical levels by 0.4 eV, and formation energies in both HSE06 and r²SCAN by 0.2, apart from two sites in Si₃N₄. Where we compared them, HSE06's gaps of such cells lay from about 1.5 eV under measured ones (SiO₂ and AlN) to about 1 over (Nb₂O₅), so whether a level near an edge is in a real film's gap isn't settled.", "check_against_measurements": "In HSE06, eleven vertical levels in amorphous oxides were 0.9 eV from measured absorption, photoemission and detrapping energies (root mean square), which misses our bar of 0.6, though an absorption also has the attraction that these leave out. The error in a change was 1.2 eV, against 2.1 for predicting none. HSE06's thermodynamic levels in two silicate glasses failed against redox potentials in melts: under 80% of pairs were in order, and changes were worse than predicting none. A melt compensates each charge and these cells don't, and the errors follow the defect's charge, by about 1 eV for each unit.", "definitions": "A level is the Fermi level at which two relaxed charges are equal in energy, whatever barrier lies between them. A vertical level keeps the atoms of its first charge, and has no attraction between electron and hole. Each method's edges are its own highest filled and lowest empty levels of the same cell with nothing added. They can be tail states, and they and the film's own traps can lie on the miscoordinated atoms that a fast quench leaves. U is the level at which a charge gains an electron less that at which it loses one. A carrier counts as spread if under about half of it lies in a sphere of 15 atoms' volume. So small a cell can't hold a shallow, hydrogen-like state. A state with no unpaired electron is spin-restricted. Each method has its own state of each charge, which is the lowest that it found, except that one with a spread carrier has to be 0.7 eV lower to count. Charges that weren't tried can be lower, as the film itself can trap further carriers. A bond is any contact within 0.45 Å of the covalent radii's sum that no third atom bridges at over 80°.", "charges_tried": ["0", "−1", "−2"], "sites": 6, "levels": [{"charges": "0/−1", "above_valence_edge_in_hse06_ev": {"mean": 5.59, "standard_deviation": 0.5, "sites": 6}, "below_conduction_edge_in_hse06_ev": {"mean": -0.37, "standard_deviation": 0.42, "sites": 6}, "above_valence_edge_by_site_in_hse06_ev": [6.3, 5.73, 5.75, 4.83, 5.26, 5.69], "above_valence_edge_in_r2scan_ev": {"mean": 4.53, "standard_deviation": 0.46, "sites": 6}, "notes_on_hse06": ["At 5 of the 6 sites it lies above the conduction edge, so charge −1 is at best metastable."]}, {"charges": "−1/−2", "above_valence_edge_in_hse06_ev": {"mean": 4.56, "standard_deviation": 0.42, "sites": 6}, "below_conduction_edge_in_hse06_ev": {"mean": 0.67, "standard_deviation": 0.38, "sites": 6}, "above_valence_edge_by_site_in_hse06_ev": [5.08, 4.25, 4.36, 3.99, 4.88, 4.78], "above_valence_edge_in_r2scan_ev": {"mean": 3.61, "standard_deviation": 0.42, "sites": 6}, "notes_on_hse06": ["At 2 of the 6 sites neither charge is the lowest anywhere in the gap."]}, {"charges": "0/−2", "above_valence_edge_in_hse06_ev": {"mean": 5.08, "standard_deviation": 0.41, "sites": 6}, "below_conduction_edge_in_hse06_ev": {"mean": 0.15, "standard_deviation": 0.35, "sites": 6}, "above_valence_edge_by_site_in_hse06_ev": [5.69, 4.99, 5.05, 4.41, 5.07, 5.24], "above_valence_edge_in_r2scan_ev": {"mean": 4.07, "standard_deviation": 0.39, "sites": 6}, "notes_on_hse06": ["At 2 of the 6 sites it lies above the conduction edge, so charge −2 is at best metastable."]}], "vertical_levels": [{"from_charge": "−1", "to_charge": "0", "above_valence_edge_in_hse06_ev": {"mean": 2.89, "standard_deviation": 0.66, "sites": 6}, "below_conduction_edge_in_hse06_ev": {"mean": 2.34, "standard_deviation": 0.63, "sites": 6}, "above_valence_edge_by_site_in_hse06_ev": [3.82, 2.19, 2.93, 2.34, 2.54, 3.51]}, {"from_charge": "−1", "to_charge": "−2", "above_valence_edge_in_hse06_ev": {"mean": 6.15, "standard_deviation": 0.16, "sites": 5}, "below_conduction_edge_in_hse06_ev": {"mean": -0.96, "standard_deviation": 0.21, "sites": 5}, "above_valence_edge_by_site_in_hse06_ev": [null, 5.97, 6.17, 6.11, 6.08, 6.41], "notes_on_hse06": ["At 1 of the 6 sites there is no value, as a carrier lay away from the defect, the orbital nearest the gap wasn't the defect's, the changed state wasn't found on it, or a calculation failed. The mean leaves such sites out.", "At 5 of the 6 sites it lies within the conduction band."]}, {"from_charge": "−2", "to_charge": "−1", "above_valence_edge_in_hse06_ev": {"mean": 2.49, "standard_deviation": 0.77, "sites": 6}, "below_conduction_edge_in_hse06_ev": {"mean": 2.73, "standard_deviation": 0.8, "sites": 6}, "above_valence_edge_by_site_in_hse06_ev": [2.03, 2.54, 2.96, 1.2, 3.36, 2.88]}], "u_by_charge_in_hse06_ev": {"−1": {"mean": -1.04, "standard_deviation": 0.41, "sites": 6}}, "states_in_hse06": [{"charge": "0", "sites_where_it_is_the_lowest_of_the_charges_tried_somewhere_in_the_gap": 6, "sites_by_unpaired_electrons": {"0": 6}}, {"charge": "−1", "sites_by_where_its_carriers_lie": {"bound": 6}, "sites_where_it_is_the_lowest_of_the_charges_tried_somewhere_in_the_gap": 0, "sites_by_unpaired_electrons": {"1": 6}, "sites_by_element_with_most_spin": {"Ge": 6}}, {"charge": "−2", "sites_by_where_its_carriers_lie": {"bound": 6}, "sites_where_it_is_the_lowest_of_the_charges_tried_somewhere_in_the_gap": 4, "sites_by_unpaired_electrons": {"0": 6}}], "film": {"cells": 6, "atoms_in_a_cell": {"Ge": 36, "O": 72}, "atoms_of_all_its_cells_by_number_of_bonds_in_r2scan": {"Ge": {"4": 215, "5": 1}, "O": {"2": 431, "3": 1}}, "density_in_r2scan_rvv10_g_per_cm3": 3.62, "static_dielectric_constant_in_r2scan": 5.36, "electronic_dielectric_constant_in_r2scan": 2.6, "gap_in_hse06_ev": 5.22, "gap_in_r2scan_ev": 3.94}, "run_times": ["a batch of r²SCAN relaxations in our DFT code, 85 runs (108 atoms): 15 to 1,376 s each on 16 vCPUs (AMD EPYC).", "a batch of r²SCAN single points in our DFT code, 6 runs (108 atoms): 11 to 20 s each on 16 vCPUs (AMD EPYC).", "a batch of HSE06 relaxations in our DFT code, 28 runs (108 atoms): 117 to 3,620 s each on 16 vCPUs (AMD EPYC).", "a batch of HSE06 single points in our DFT code, 12 runs (108 atoms): 38 to 628 s each on 16 vCPUs (AMD EPYC)."]}